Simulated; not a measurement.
{"formula": "CrPt3Cu2", "space_group": "Cmmm", "property": "relaxed structure and formation energy", "method": {"name": "r²SCAN", "program": "our DFT code", "known_error": "On magnetic metals in our tests, it missed measured formation enthalpies by 0.08 eV per atom and volumes by 2% on average. Its competing phases and elements may have used any of our builds. Put on one zero, their energies agreed within 0.13 meV per atom in nine of ten, but about one magnetic run in fifty ended in another state."}, "notes": ["The values with spin–orbit coupling rest on a further run, with no atom moved and the spins started along c. All the others leave it out. In our tests on six compounds, our DFT code and VASP differed by 0.01 eV per atom on average in the coupling's effect on the formation energy.", "The hull is built from a list of measured and predicted phases of these elements, in the same method. Most of those were relaxed by a learned potential and then loosely by DFT, which in a few left the potential's cell as it was.", "In our tests the cohesive energies of 22 transition metals missed by 0.4 eV per atom on average, and a compound carries its elements' errors in proportion.", "The states at the Fermi level are averaged over about 0.1 eV.", "A label such as Pt1 counts that element's sites, in the structure's order.", "The formation energy is relative to antiferromagnetic bcc Cr, fcc Pt and fcc Cu.", "Our list of phases has no other structure of this formula, so none was compared.", "r²SCAN puts the magnetic metals Cr, Fe and Co too low in energy beside many of their compounds, so one that has been made can seem unstable, most of all where that element is among its competing phases. In our tests, the formation energies of CoSb, Co₂P, Zr₂Co, HfCo₂, FeGe, FeSi and Cr₃Si lay about 0.1 to 0.2 eV per atom above measured ones, but those of Pt's alloys with Cr or Fe (CrPt₃, FePt, FePt₃ and Fe₃Pt) lay about as far below.", "r²SCAN can give a metal moments that are too large, or that the real one lacks, and can choose the wrong order."], "structure": {"cell": {"a": 3.906, "b": 11.708, "c": 7.21}, "sites": [["Cr", "4i", 0, 0.165, 0], ["Pt", "4k", 0, 0, 0.2528], ["Pt", "8n", 0, 0.334, 0.2494], ["Cu", "2b", 0.5, 0, 0], ["Cu", "2c", 0.5, 0, 0.5], ["Cu", "4j", 0, 0.1692, 0.5]], "relaxed_in": "r²SCAN", "before_relaxation": {"source": "a calculated one from the Alexandria database", "space_group": "Cmmm", "cell": {"a": 3.835, "b": 11.739, "c": 7.374}, "sites": [["Cr", "4i", 0, 0.1786, 0], ["Pt", "4k", 0, 0, 0.2438], ["Pt", "8n", 0, 0.3341, 0.2447], ["Cu", "2b", 0.5, 0, 0], ["Cu", "2c", 0.5, 0, 0.5], ["Cu", "4j", 0, 0.1677, 0.5]]}}, "values": {"formation_energy_eV_per_atom": -0.287, "energy_above_hull_meV_per_atom": 2, "cohesive_energy_eV_per_atom": 5.01, "band_gap_eV": 0.0, "states_at_fermi_level_per_eV_per_atom": 0.65, "unenhanced_sommerfeld_coefficient_mJ_per_K2_per_mol_of_atoms": 1.53, "density_g_per_cm3": 15.4, "volume_Å3_per_atom": 13.74, "magnetic_order": "antiferromagnetic", "kind_of_order_is_decided_in_this_method": true, "net_moment_μB_per_formula_unit": 0.0, "formation_energy_with_spin_orbit_eV_per_atom": -0.271, "band_gap_with_spin_orbit_eV": 0.0, "states_at_fermi_level_with_spin_orbit_per_eV_per_atom": 0.66, "dimensions_of_bonding": 3, "is_polar": false, "nearest_neighbours_Å": {"Pt–Cu": 2.64, "Cr–Pt": 2.65}, "neighbours": {"Cr": "8 Pt (4 at 2.65, 2 at 2.66 and 2 at 2.67 Å), 2 Cu at 2.75 Å and 2 Cr at 2.79 Å [cuboctahedron]", "Pt1": "6 Cu (2 at 2.64, 2 at 2.66 and 2 at 2.67 Å), 2 Cr at 2.66 Å and 4 Pt at 2.76 Å [cuboctahedron]", "Pt2": "5 Cu (1 at 2.64, 2 at 2.65 and 2 at 2.66 Å), 3 Cr (2 at 2.65 and 1 at 2.67 Å) and 4 Pt (2 at 2.76 and 2 at 2.77 Å) [cuboctahedron]", "Cu1": "8 Pt (4 at 2.65 and 4 at 2.67 Å) and 4 Cr at 2.75 Å [cuboctahedron]", "Cu2": "8 Pt (4 at 2.64 and 4 at 2.65 Å) and 4 Cu at 2.78 Å [cuboctahedron]", "Cu3": "8 Pt (2 at 2.64 and 6 at 2.66 Å) and 4 Cu (2 at 2.72 and 2 at 2.78 Å) [cuboctahedron]"}, "lowest_mixture_of_other_formulas": [{"formula": "CrPt2", "space_group": "I4/mmm", "share_of_atoms": 0.5, "formation_energy_eV_per_atom": -0.413, "structure_is_from": "our own calculations"}, {"formula": "PtCu3", "space_group": "Pm-3m", "share_of_atoms": 0.333, "formation_energy_eV_per_atom": -0.158, "structure_is_from": "the Materials Project"}, {"formula": "PtCu", "space_group": "R-3m", "share_of_atoms": 0.167, "formation_energy_eV_per_atom": -0.184, "structure_is_from": "the Materials Project"}], "energy_above_that_mixture_meV_per_atom": 2}, "notes_on_the_results": {"notes": ["DFT reaches this structure both by itself and after a learned potential has taken the relaxation's first steps. No distortion of lower symmetry was looked for, except any that an order of spins or orbitals brings, so the crystal may be unstable against one."]}, "run_times": {"relaxation_and_ground_state": ["The learned potential PET-OMat, first guess at the structure, which DFT may not use (12 atoms): 9 s on 4 vCPUs (AMD EPYC).", "Our DFT code, r²SCAN single point, 3 runs (12 atoms): from 19 s (72 k-points, spin-polarised) to 24 s (300 k-points, light settings) on 4 vCPUs (Intel Xeon), summing to 64 s.", "Our DFT code, r²SCAN single point, 16 runs (spin-polarised): from 13 s (12 atoms, 300 k-points, light settings) to 83 s (24 atoms, 324 k-points) on 16 vCPUs (Intel Xeon), summing to 11 min.", "Our DFT code, r²SCAN relaxation, 3 runs (spin-polarised, 5 steps): from 21 s (12 atoms, 96 k-points) to 80 s (24 atoms, 144 k-points) on 16 vCPUs (Intel Xeon), summing to 2.4 min.", "Our DFT code, r²SCAN single point with band energies (24 atoms, 324 k-points, bands at 126 k-points, spin-polarised): 2.9 min on 16 vCPUs (Intel Xeon).", "Our DFT code, r²SCAN single point with density of states (24 atoms, 81 k-points, 648-point k-mesh for the density of states, spin-polarised): 62 s on 16 vCPUs (Intel Xeon).", "Our DFT code, r²SCAN+SOC single point with density of states (24 atoms, 81 k-points, 648-point k-mesh for the density of states): 2.6 min on 16 vCPUs (AMD EPYC).", "Together these used 5.5 vCPU-hours."]}}